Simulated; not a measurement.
{"formula": "BaRh3BAs", "space_group": "Cmcm", "property": "relaxed structure and formation energy", "method": {"name": "r²SCAN", "program": "dft", "known_error": "On alloys and other crystals with few anions or none in our tests, it missed measured formation enthalpies by 0.05 eV per atom and volumes by 1.5% on average. Its competing phases and elements may have used any of our builds. Put on one zero, their energies agreed within 0.13 meV per atom in nine of ten, but about one magnetic run in fifty ended in another state."}, "notes": ["A learned potential took the relaxation's first steps, and DFT finished it. No distortion of lower symmetry was looked for, except any that an order of spins or orbitals brings, so the crystal may be unstable against one.", "The hull is built from a list of measured and predicted phases of these elements, in the same method. Most of those were relaxed by a learned potential and then loosely by DFT, which in a few left the potential's cell as it was.", "In our tests the cohesive energies of 22 transition metals missed by 0.4 eV per atom on average, and a compound carries its elements' errors in proportion.", "The states at the Fermi level are averaged over about 0.1 eV.", "A label such as Rh1 counts that element's sites, in the structure's order.", "Our list of phases has no other structure of this formula, so none was compared."], "structure": {"cell": {"a": 5.848, "b": 12.547, "c": 5.83}, "sites": [["Ba", "4c", 0, 0.2491, 0.25], ["Rh", "4c", 0, 0.6995, 0.25], ["Rh", "8e", 0.2572, 0, 0], ["B", "4c", 0, 0.538, 0.25], ["As", "4c", 0, 0.8941, 0.25]], "relaxed_in": "r²SCAN", "before_relaxation": {"source": "a calculated one from the Alexandria database", "space_group": "Cmcm", "cell": {"a": 5.924, "b": 12.519, "c": 5.918}, "sites": [["Ba", "4c", 0, 0.2483, 0.25], ["Rh", "4c", 0, 0.6946, 0.25], ["Rh", "8e", 0.2564, 0, 0], ["B", "4c", 0, 0.5321, 0.25], ["As", "4c", 0, 0.8914, 0.25]]}}, "values": {"formation_energy_eV_per_atom": -0.591, "energy_above_hull_meV_per_atom": 82, "cohesive_energy_eV_per_atom": 5.16, "band_gap_eV": 0.0, "states_at_fermi_level_per_eV_per_atom": 0.26, "unenhanced_sommerfeld_coefficient_mJ_per_K2_per_mol_of_atoms": 0.61, "density_g_per_cm3": 8.26, "volume_Å3_per_atom": 17.83, "magnetic_order": "none", "dimensions_of_bonding": 3, "is_polar": false, "nearest_neighbours_Å": {"Rh–B": 2.03, "Rh–As": 2.44, "Ba–Rh": 2.99}, "neighbours": {"Ba": "4 Rh at 2.99 Å and 4 As (2 at 3.42 and 2 at 3.44 Å)", "Rh1": "1 B at 2.03 Å, 1 As at 2.44 Å (B–Rh–As 180°) and 4 Ba at 2.99 Å", "Rh2": "2 B at 2.09 Å (94° apart), 2 As at 2.48 Å and 4 Rh (1 at 2.84, 2 at 2.92 and 1 at 3.01 Å)", "B": "5 Rh (1 at 2.03 and 4 at 2.09 Å) [BRh₅ square pyramid]", "As": "5 Rh (1 at 2.44 and 4 at 2.48 Å) and 4 Ba (2 at 3.42 and 2 at 3.44 Å)"}, "shortest_distances_of_other_pairs_Å": {"Ba–B": 3.62}, "lowest_mixture_of_other_formulas": [{"formula": "BaRh12B6", "space_group": "R-3m", "share_of_atoms": 0.528, "formation_energy_eV_per_atom": -0.381, "structure_is_from": "Alexandria"}, {"formula": "BaRhAs", "space_group": "P2_13", "share_of_atoms": 0.333, "formation_energy_eV_per_atom": -1.026, "structure_is_from": "OQMD"}, {"formula": "BaRh2As2", "space_group": "I4/mmm", "share_of_atoms": 0.139, "formation_energy_eV_per_atom": -0.937, "structure_is_from": "the Materials Project"}], "energy_above_that_mixture_meV_per_atom": 82}, "notes_on_the_results": {"notes": ["Through its 4 As, Ba shares edges with 4 Ba, and corners with 4 Ba (Ba–As–Ba 116 to 117°). That count leaves out Rh and B.", "The formation energy is relative to bcc Ba, fcc Rh, α-rhombohedral B and black As (not its usual form).", "No lower state came from starting with parallel spins.", "It has no gap, as the valence and conduction bands overlap, by at least 0.58 eV."]}, "run_times": {"relaxation_and_ground_state": ["The learned potential PET-MAD, first guess at the structure, which DFT may not use (12 atoms): 13 s on 4 vCPUs (AMD EPYC).", "r²SCAN single point, 4 runs (12 atoms): from 24 s (144 k-points, light settings) to 42 s (144 k-points, spin-polarised, light settings) on 4 vCPUs (Intel Xeon), summing to 2.4 min.", "r²SCAN single point (12 atoms, 432 k-points): 17 s on 16 vCPUs (Intel Xeon).", "r²SCAN relaxation (12 atoms, 200 k-points, 7 steps): 16 s on 16 vCPUs (Intel Xeon).", "r²SCAN single point with band energies, 2 runs (12 atoms, 200 k-points): 28 s (bands at 582 k-points) and 41 s (bands at 186 k-points) on 16 vCPUs (Intel Xeon).", "r²SCAN single point with band energies, 2 runs (12 atoms, 200 k-points): 26 s (bands at 11 k-points) and 32 s (bands at 30 k-points) on 4 vCPUs (Intel Xeon).", "Together these used 41 vCPU-minutes."]}}